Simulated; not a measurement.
{"formula": "Ti3NbO8", "space_group": "Cmc2_1", "property": "refractive index and optical absorption", "method": {"name": "r²SCAN+U by independent particles, moved to HSE06's gap, without excitons, local fields, phonons or spin–orbit coupling", "program": "dft", "known_error": "We have no test on magnets, and in our tests on 54 other crystals with direct gaps over 1.2 eV, it missed the refractive index measured below the gap by 3% on average."}, "notes": ["In a magnet one shift for all transitions is crude, and those within an ion's own shell, which colour many such crystals, are missing.", "The onsets share the error of HSE06's gap. We have no test on such magnets, and in our tests on 44 magnetic insulators of 3d metals HSE06 missed the measured gap by 0.7 eV on average.", "Coordinates of k are in the reciprocal axes of the conventional cell.", "The remaining notes are on the crystal's structure and ground state.", "r²SCAN+U can choose the wrong magnetic order, or give one to a crystal that really has none."], "caution": "The crystal's structure or ground state is in some doubt; see the notes after the results.", "values": {"refractive_index_at_long_wavelengths": 2.74, "electronic_permittivity": 7.49, "refractive_index_at_589_nm": 1.81, "refractive_index_at_589_nm_by_polarisation": {"along a": 1.57, "along b": 1.85, "along c": 2.0}, "birefringence_at_long_wavelengths": 0.531, "birefringence_at_589_nm": 0.433, "abbe_number": null, "onset_of_direct_absorption_at_1_per_μm_eV": 1.11, "onset_above_band_gap_eV": 0.14, "onset_of_direct_absorption_at_10_per_μm_eV": 1.15, "direct_absorption_at_589_nm_per_μm": 11, "efficiency_of_an_ideal_solar_cell_0.5_μm_thick_by_direct_absorption_percent": 26.0}, "structure": {"cell": {"a": 5.932, "b": 10.398, "c": 9.249}, "sites": [["Ti", "4a", 0, 0.1716, 0], ["Ti", "8b", 0.2386, 0.4224, 0.0013], ["Nb", "4a", 0, 0.3232, 0.2812], ["O", "4a", 0, 0.0062, 0.0927], ["O", "4a", 0, 0.1678, 0.388], ["O", "4a", 0, 0.3319, 0.8919], ["O", "4a", 0, 0.4764, 0.131], ["O", "8b", 0.2153, 0.2639, 0.1238], ["O", "8b", 0.2414, 0.4104, 0.3891]], "relaxed_in": "r²SCAN+U (U = 1.4 eV on Ti)", "starting_structure": "a calculated one from the Alexandria database"}, "ground_state": {"method": "r²SCAN+U", "program": "dft", "energy_above_hull_meV_per_atom": 103, "magnetic_order": "antiferromagnetic", "kind_of_order_is_decided_in_this_method": false}, "notes_on_the_results": {"notes": ["Every transition is moved up by 0.48 eV, which makes the least direct gap 1.11 eV, as in HSE06. The band gap in HSE06 is 0.96 eV, and without phonons nothing is absorbed between the two.", "The transition across r²SCAN+U's least direct gap, at a point near k = (0.32, 1, 0.48), is weak: its Kane energy 2|p|²/m is 0.25 eV, as a mean over polarisations (0.52 along a, 0.21 along b and 0.01 along c). No transition at that point up to 3.0 eV higher has a mean Kane energy of 1 eV. But absorption is strong just above that gap, so the transition across the least direct gap doesn't describe the edge.", "The polarisations' onsets lie close together: their spread, from where one reaches 1 per μm to where all do, is 0.08 eV.", "Up to 8 eV, the mean ε₂, smoothed by 0.1 eV, has peaks of 8.8 at 1.3 eV and 8.3 at 5.2 eV.", "Light of 589 nm lies above the direct gap, so the index there is the real part of a complex one, which we haven't tested and which can change fast with the wavelength. The mean index doesn't rise from 656 nm to 486, where it is 2.05 and 1.98, so it has no Abbe number.", "Sunlight (AM1.5G) offers 50.2 mA/cm² above the band gap of 0.96 eV, of which a film 500 nm thick on a mirror, with no reflection at its front, absorbs 42.0 by direct transitions. With only the radiative loss of a perfect absorber with that gap, a film's efficiency would be 26.0%.", "The remaining notes are on the crystal's structure and ground state.", "The crystal's relaxation began in space group P6_3mc with 24 atoms in the primitive cell, and didn't keep that symmetry.", "Another structure of this formula, one from the Materials Project in space group C2/m, lies 95 meV per atom below the crystal.", "The magnetic order is undecided, since the lowest states are too close to rank with confidence.", "The gap depends on the order: in r²SCAN+U and on the same k-points, another state, with a net moment of 1.0 μB per formula unit, has a gap that is 0.21 eV narrower.", "Where a spin is spread over several atoms, as here, the gap in r²SCAN+U was mostly from a tenth to nearly all of HSE06's in our tests."]}, "run_times": {"this_property": ["HSE06 single point with band energies (24 atoms, 32 k-points, bands at 2 k-points, spin-polarised): 87 s on 16 vCPUs (Intel Xeon).", "PBEsol+U single point (24 atoms, 16 k-points, spin-polarised): 29 s on 4 vCPUs (Intel Xeon).", "HSE06 single point (24 atoms, 32 k-points, spin-polarised): 70 s on 16 vCPUs (Intel Xeon).", "r²SCAN+U single point with independent-particle optics (24 atoms, 128 k-points, 64-point k-mesh for the optics, 202 bands, k·p interpolation between the k-points, spin-polarised): 1.7 min on 16 vCPUs (AMD EPYC).", "r²SCAN+U single point with independent-particle optics (24 atoms, 128 k-points, 1 k-point for the optics, 71 empty bands, spin-polarised): 70 s on 16 vCPUs (AMD EPYC).", "Together these used 90 vCPU-minutes."]}}